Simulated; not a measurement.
{"title": "A matched pair for the selective deposition of HfO₂: HfCl₄, with Hacac as the inhibitor, on Cu(111) and on SiO₂", "precursor": "HfCl₄ [hafnium tetrachloride]", "inhibitor": "Hacac [acetylacetone (enol)]", "co-reactant": "H₂O [water]", "series": ["Selective deposition: HfCl₄ [hafnium tetrachloride], after Hacac [acetylacetone (enol)], on two surfaces. The first is each member in turn, and the second is amorphous SiO₂ with 4.1 OH per nm²", "Selective deposition: each precursor, after Hacac [acetylacetone (enol)], on two surfaces. The first is bare Cu(111), and the second is amorphous SiO₂ with 4.1 OH per nm²", "Selective deposition: HfCl₄ [hafnium tetrachloride], after each inhibitor, on two surfaces. The first is bare Cu(111), and the second is amorphous SiO₂ with 4.1 OH per nm²", "Selective deposition: HfCl₄ [hafnium tetrachloride], after Hacac [acetylacetone (enol)], on two surfaces. The first is bare Cu(111), and the second is each member in turn"], "method": "Plane-wave PAW DFT, on periodic slabs. Learned potentials quenched any glass and proposed the poses and paths, and r²SCAN+rVV10 refined the lowest, so it gives the structures, bond lengths and charges. The other functionals' energies are single points on those structures, with hybrids only where the slab has a gap. A lower pose or path may exist, and only a few sorts of first reaction were searched. On a layer those were up to three sorts at what is left of the surface, and one attack on the inhibitor.", "known_errors": "Such calculations failed our test of whether they predict a measured selectivity. A kinetic rule, which we fixed beforehand, turned their energies into a call of growth on one surface, on the other, or with no selectivity. It was right for 22 of 50 published cases (44%), where always saying “no selectivity” is right for 25. Of the 25 selective cases it got 6 and had 3 backwards, and it called 9 of the other 25 selective. Where all the functionals agreed it was right for 19 of 38. On 24 further cases it got 11, as does that same guess. This tests the slabs, the energies and that rule together, and says nothing of any one energy's accuracy. The simpler comparisons of rates that are given here weren't tested themselves, and neither they nor the methods' agreement should be read as a forecast of whether or where a film grows. Each surface is one small, ideal patch, which is taken to stay as it is. A rate is that of the most reactive site that was found, however scarce, so a face with few such sites can seem as reactive as one with many. Steps, grain boundaries, dirt, later reactions, the precursor's decomposition in the gas and the growth of nuclei are left out, so a ratio of first steps' rates isn't a film's selectivity. This method's transition states missed our check against measurements: r²SCAN+rVV10 put 18 of 19, mostly of small molecules on silicon and metals, lower against the gas than experiments do, and was off by 0.38 eV on average (76% of their mean size, or 3.7 decades in a rate at 250 °C), and rev-vdW-DF2 by 0.30 eV (59%). A second check judged r²SCAN+rVV10's mean errors by pass marks that we fixed beforehand. Its measurements are mostly of small molecules, and its desorptions mostly of weakly bound ones, near 200 K. The 55 free-energy barriers to desorption from metals were 22% off, mostly too high, which passes, but is no better than guessing one value for all (rev-vdW-DF2 was 30% off, mostly too low, and misses). Without Au and Ag r²SCAN+rVV10's error is 32%, which would miss. The 31 on bare oxides and graphite were 18% off, which passes (rev-vdW-DF2 was 29% off, and misses). The 20 prefactors of desorption were 1.5 decades off, mostly too high, which only just passes, but is no better than guessing one value for all. The 16 free-energy barriers to a first reaction on metals were 26% off, mostly too low, which misses (rev-vdW-DF2 was 26% off, mostly too low, and misses). The 14 free-energy barriers to a layer's decomposition on metals were 51% off, mostly too high, which misses, and is no better than guessing one value for all (rev-vdW-DF2 was 50% off, and misses). The worst was four times too high, in a perfect layer that left its fragments no free site, and 3 more layers gave no value. The 10 chances that a precursor reacts at a collision were 4.2 decades off, too high in 8, which misses, and is no better than guessing one value for all (rev-vdW-DF2 was 4.0 decades off, too high in 8, and misses). About half of those references are our estimates from the dose that saturates a face, whereas the calculation is for its best site. The 12 chances that H₂ or CH₄ reacts at a collision with a metal were 1.6 decades off, too high in 12, which passes (rev-vdW-DF2 was 1.0 decades off, too high in 10, and passes). The 43 full layers' densities were 27% off, which misses. On metals the outcome was right for 42 of 43 molecules that react on heating, and 18 of 27 that leave whole, which misses. Another 5 of its slowest cases hadn't ended. No rate was checked for a precursor of Mo, Ru or Hf, on a native oxide, or for any precursor on a layer. The SiO₂ slab isn't in its lowest form. The values here count from the slab as it was prepared, unless they say otherwise.", "definitions": "Energies are electronic ones, in eV, with no zero-point term. A binding energy, a top and a reaction energy count from the surface and the molecule apart, and are negative where they lie lower. A reaction's top is its highest saddle, or what stands in for one, and its products may lie higher still. Its barrier is that top above the whole molecule's bound state, as it's given. No barrier was searched between that state and the gas or a path's start, so the desorption barrier is taken as the binding's size. A reaction's values are those of the site where its path was followed, and its product may lie lower at another. A table of the fastest reaction's rates takes each method's own fastest at each temperature. But on a layer each reaction's way in from the gas was followed too, and gives the top where it's the harder step. A layer's loss counts from the intact layer, with any co-reactant apart. It's that of one of the better-held molecules, so a weaker one may go sooner, and the last ones later. A method that has no value for it is given r²SCAN+rVV10's in the fates. Those and the uptakes are a freshly dosed layer's, before any co-reactant. A star marks what is bound to the surface, and ·H a molecule or ligand that has taken up a hydrogen.", "rates": {"about": "Rates are by transition-state theory, from each named method's energies on r²SCAN+rVV10's structures, with a value for each temperature. The spread is the range of the methods' logarithms. rev-vdW-DF2 and optB88-vdW are close kin, so their agreement shows little. Gases are ideal, with their translation, rigid rotation, symmetry number and spin. Calculated vibrations are r²SCAN+rVV10's harmonic ones, of the whole molecule and of the surface's light atoms that it engages. A small imaginary one counts as real, and any under 50 cm⁻¹ is raised to that. Vibrations from the clean face are r²SCAN+rVV10's harmonic ones for the same sort of state without the inhibitor, so they leave out any entropy that crowding takes. Estimated vibrations come from a rule of ours, which turns a gas's rigid motions into soft vibrations and is fitted to calculated ones, so their prefactors are only typical ones. On 919 calculated states, most of them outside that fit, it misses the free energy's thermal part by 12% on average (about 13-fold in a rate at 280 °C), and by far more with bulky ligands, so it's shifted to match a like calculated state where there is one. Every site is taken to cover 0.2 nm², to match the calculated one, to ignore its neighbours and to trap each molecule that strikes it while it's empty. Desorption follows from that by detailed balance. “At once” marks a constant over kT/h, about 10¹³ s⁻¹, where this theory fails and no spread is given. A reaction's rate is how fast an unreacted site is converted for good, if that were its only reaction. A product can fall back until its by-product leaves, or until a further step uses it up, which is assumed to take a second. Only the time that a site spends unreacted is counted, so a rate can exceed that step's. A layer's group that leaves as a molecule counts as lost only once it's in the gas. An H atom that splits off an arriving molecule on a metal is assumed not to return. The rate includes the wait for a molecule, so it can't exceed the collisions, and methods that all reach that limit may still differ on the barrier. Tunnelling, other conformers and a weakly bound molecule's free gliding are left out, so the spread isn't the whole error. These are single steps on an ideal face, and not rates of growth.", "celsius": [150, 250, 350], "pressures_Pa": {"precursor": 10, "inhibitor": 100, "co-reactant": 100}}, "surfaces": {"Cu(111)": {"is": "bare Cu(111)", "work_function_eV": {"r²SCAN+rVV10": 4.93}}, "SiO₂": {"is": "amorphous SiO₂ with 4.1 OH per nm²", "note": "This is one patch of 1.5 nm² of one glass, whose sites differ from each other and from other patches'. It has strained small rings, and hollows about 5 Å deep.", "slab's_band_edges_from_the_vacuum_eV": {"r²SCAN+rVV10": {"highest_filled": -8.15, "lowest_empty": -1.93}, "HSE06-D3(BJ)": {"highest_filled": -9.09, "lowest_empty": -1.75}}}}, "precursor_on_the_clean_surfaces": {"Cu(111)": {"cell": "0.88 nm², 64 atoms before the gas, 4×4 k-points and 510 eV", "whole_molecule": {"held_by": "4 bonds between its Hf and the face's Cu and 3 bonds between its Cl and the face's Cu", "shortest_distances_Å": {"its Hf to the face's Cu": 2.51, "its Cl to the face's Cu": 2.43}, "its_most_stretched_bond": "Hf–Cl, by 8%", "bader_charge_of_the_bound_molecule_e": -0.3, "binding_energy_eV": {"r²SCAN+rVV10": -1.24, "rev-vdW-DF2": -0.72, "optB88-vdW": -0.78, "spread": "0.52 eV (42%)"}, "vibrations": "calculated", "desorption": {"log10_prefactor_per_second_at_250_C": 16.5, "log10_rate_constant_per_second": {"r²SCAN+rVV10": [3.0, 5.6, 7.4], "rev-vdW-DF2": [9.2, 10.6, 11.6], "optB88-vdW": [8.5, 10.1, 11.1], "spread": [6.2, 5.0, 4.2]}}}, "fastest_reaction_by_r²SCAN+rVV10_at_250_C": {"equation": "HfCl₄ → HfCl₃* + Cl*", "doubts": ["Some of these results are doubtful; see the notes after them."], "sort": "scission of its Hf–Cl bond", "lengths_at_its_top_Å": {"Hf–Cl, parting": 2.95}, "bader_charge_of_the_gas's_atoms_at_its_end_e": -0.21, "barrier_eV": {"r²SCAN+rVV10": 0.13, "rev-vdW-DF2": 0.08, "optB88-vdW": 0.08, "spread": "0.05 eV (38%)"}, "top_eV": {"r²SCAN+rVV10": -1.11, "rev-vdW-DF2": -0.64, "optB88-vdW": -0.7, "spread": "0.47 eV (42%)"}, "reaction_energy_eV": {"r²SCAN+rVV10": -1.19, "rev-vdW-DF2": -0.71, "optB88-vdW": -0.77, "spread": "0.48 eV (40%)"}, "vibrations": "calculated", "log10_prefactor_per_second_at_250_C": 12.8, "notes_on_the_results": {"doubts": ["By r²SCAN+rVV10 at 250 °C its product mostly falls back, so its rate rests on the assumed further step, and would be higher if that is quicker, as when its parts move apart on the metal or one of them desorbs."]}}, "log10_rate_of_the_fastest_reaction_per_site_per_second": {"r²SCAN+rVV10": [0.0, -1.4, -3.1], "rev-vdW-DF2": [-4.6, -6.1, -7.0], "optB88-vdW": [-3.9, -5.5, -6.5], "spread": [4.6, 4.7, 3.9]}}, "SiO₂": {"cell": "1.45 nm², 101 atoms before the gas, 1×1 k-points and 540 eV", "whole_molecule": {"held_by": "2 bonds between its Hf and the face's O and 2 hydrogen bonds between its Cl and the face's H", "shortest_distances_Å": {"its Hf to the face's O": 2.32, "its Cl to the face's H": 2.36}, "its_most_stretched_bond": "Hf–Cl, by 6%", "bader_charge_of_the_bound_molecule_e": -0.04, "binding_energy_eV": {"r²SCAN+rVV10": -1.32, "rev-vdW-DF2": -1.03, "optB88-vdW": -1.28, "HSE06-D3(BJ)": -1.36, "ωB97M-V": -1.44, "spread": "0.41 eV (31%)"}, "vibrations": "calculated", "desorption": {"log10_prefactor_per_second_at_250_C": 17.4, "log10_rate_constant_per_second": {"r²SCAN+rVV10": [3.0, 5.7, 7.6], "rev-vdW-DF2": [6.4, 8.5, 9.9], "optB88-vdW": [3.5, 6.2, 8.0], "HSE06-D3(BJ)": [2.5, 5.4, 7.3], "ωB97M-V": [1.6, 4.6, 6.7], "spread": [4.8, 3.9, 3.2]}}}, "fastest_reaction_by_r²SCAN+rVV10_at_250_C": {"equation": "O–H* + HfCl₄ → O–HfCl₃* + HCl", "sort": "exchange of its Cl with the face's O–H", "lengths_at_its_top_Å": {"O–H, parting": 1.39, "H–Cl, forming": 1.43, "Hf–O, forming": 2.1}, "barrier_eV": {"r²SCAN+rVV10": 0.59, "rev-vdW-DF2": 0.57, "optB88-vdW": 0.59, "HSE06-D3(BJ)": 0.63, "ωB97M-V": 0.72, "spread": "0.15 eV (25%)"}, "top_eV": {"r²SCAN+rVV10": -0.73, "rev-vdW-DF2": -0.47, "optB88-vdW": -0.69, "HSE06-D3(BJ)": -0.73, "ωB97M-V": -0.72, "spread": "0.26 eV (36%)"}, "reaction_energy_with_the_by_product_in_the_gas_eV": {"r²SCAN+rVV10": -0.56, "rev-vdW-DF2": -0.43, "optB88-vdW": -0.59, "HSE06-D3(BJ)": -0.66, "ωB97M-V": -0.67, "spread": "0.24 eV (43%)"}, "desorption_barrier_of_the_by_product_eV": {"r²SCAN+rVV10": 0.5, "rev-vdW-DF2": 0.4, "optB88-vdW": 0.49, "HSE06-D3(BJ)": 0.43, "ωB97M-V": 0.49, "spread": "0.10 eV (20%)"}, "vibrations": "calculated", "log10_prefactor_per_second_at_250_C": 12.5}, "log10_rate_of_the_fastest_reaction_per_site_per_second": {"r²SCAN+rVV10": [4.2, 4.1, 4.0], "rev-vdW-DF2": [4.1, 3.7, 3.1], "optB88-vdW": [4.2, 4.1, 4.0], "HSE06-D3(BJ)": [4.2, 4.1, 4.0], "ωB97M-V": [4.1, 4.1, 4.0], "spread": [0.1, 0.4, 0.9]}}}, "inhibitor_on_the_clean_surfaces": {"Cu(111)": {"cell": "0.88 nm², 64 atoms before the gas, 4×4 k-points and 540 eV", "whole_molecule": {"held_by": "no bond or hydrogen bond, going by distances", "shortest_distances_Å": {"its O to the face's Cu": 2.33}, "bader_charge_of_the_bound_molecule_e": -0.06, "binding_energy_eV": {"r²SCAN+rVV10": -0.81, "rev-vdW-DF2": -0.54, "optB88-vdW": -0.69, "spread": "0.27 eV (33%)"}, "vibrations": "calculated", "desorption": {"log10_prefactor_per_second_at_250_C": 16.5, "log10_rate_constant_per_second": {"r²SCAN+rVV10": [7.9, 9.5, 10.6], "rev-vdW-DF2": [11.1, 12.2, 12.8], "optB88-vdW": [9.3, 10.7, 11.6], "spread": [3.2, 2.7, 2.2]}}}, "fastest_reaction_by_r²SCAN+rVV10_at_250_C": {"equation": "Hacac → acac* + H*, by O–H scission", "doubts": ["Some of these results are doubtful; see the notes after them."], "sort": "scission of its O–H bond", "lengths_at_its_top_Å": {"O–H, parting": 1.39}, "bader_charge_of_the_gas's_atoms_at_its_end_e": -1.04, "barrier_eV": {"r²SCAN+rVV10": 1.0, "rev-vdW-DF2": 1.08, "optB88-vdW": 1.11, "spread": "0.11 eV (11%)"}, "top_eV": {"r²SCAN+rVV10": 0.19, "rev-vdW-DF2": 0.54, "optB88-vdW": 0.42, "spread": "0.35 eV (184%)"}, "vibrations": "calculated", "log10_prefactor_per_second_at_250_C": 12.7, "notes_on_the_results": {"doubts": ["By r²SCAN+rVV10 at 250 °C its H could return within a second, so its rate holds only if that H is carried off.", "Its reaction energy is that of a lower form of the product, to which no way was calculated."]}}, "log10_rate_of_the_fastest_reaction_per_site_per_second": {"r²SCAN+rVV10": [0.5, 0.6, 0.8], "rev-vdW-DF2": [-3.7, -2.8, -2.1], "optB88-vdW": [-2.2, -1.6, -1.1], "spread": [4.2, 3.4, 2.9]}, "other_reactions": [{"equation": "Hacac → C₅H₇O₂* + H*, by C–H scission", "r²SCAN+rVV10": {"top_eV": 0.07}}]}, "SiO₂": {"cell": "1.45 nm², 101 atoms before the gas, 1×1 k-points and 540 eV", "whole_molecule": {"held_by": "1 hydrogen bond between its O and the face's H", "shortest_distances_Å": {"its O to the face's H": 1.67}, "bader_charge_of_the_bound_molecule_e": 0.05, "binding_energy_eV": {"r²SCAN+rVV10": -1.15, "rev-vdW-DF2": -1.07, "optB88-vdW": -1.32, "HSE06-D3(BJ)": -1.18, "ωB97M-V": -1.15, "spread": "0.25 eV (22%)"}, "vibrations": "calculated", "desorption": {"log10_prefactor_per_second_at_250_C": 18.1, "log10_rate_constant_per_second": {"r²SCAN+rVV10": [5.5, 7.9, 9.5], "rev-vdW-DF2": [6.5, 8.7, 10.2], "optB88-vdW": [3.5, 6.3, 8.2], "HSE06-D3(BJ)": [5.1, 7.6, 9.3], "ωB97M-V": [5.5, 7.9, 9.6], "spread": [3.0, 2.4, 2.0]}}}, "fastest_reaction_by_r²SCAN+rVV10_at_250_C": {"equation": "OH* + Hacac → acac* + H₂O", "doubts": ["Some of these results are doubtful; see the notes after them."], "sort": "condensation of its O–H with the face's O–H group", "lengths_at_its_top_Å": {"O–H, parting": 1.37, "Si–O, parting": 1.82, "H–O, forming": 1.07, "Si–O, forming": 1.77}, "barrier_eV": {"r²SCAN+rVV10": 1.35, "rev-vdW-DF2": 1.36, "optB88-vdW": 1.5, "HSE06-D3(BJ)": 1.45, "ωB97M-V": 1.43, "spread": "0.15 eV (11%)"}, "top_eV": {"r²SCAN+rVV10": 0.2, "rev-vdW-DF2": 0.3, "optB88-vdW": 0.18, "HSE06-D3(BJ)": 0.27, "ωB97M-V": 0.28, "spread": "0.12 eV (60%)"}, "desorption_barrier_of_the_by_product_eV": {"r²SCAN+rVV10": 0.53, "rev-vdW-DF2": 0.36, "optB88-vdW": 0.45, "HSE06-D3(BJ)": 0.33, "ωB97M-V": 0.49, "spread": "0.20 eV (38%)"}, "vibrations": "calculated", "log10_prefactor_per_second_at_250_C": 11.8, "notes_on_the_results": {"doubts": ["A stretch of its way has no located saddle, and a higher one may lie there."]}}, "log10_rate_of_the_fastest_reaction_per_site_per_second": {"r²SCAN+rVV10": [-4.3, -3.6, -3.2], "rev-vdW-DF2": [-5.4, -4.6, -4.0], "optB88-vdW": [-4.3, -3.5, -3.0], "HSE06-D3(BJ)": [-4.3, -4.2, -3.7], "ωB97M-V": [-4.2, -4.0, -3.8], "spread": [1.2, 1.1, 1.0]}, "other_reactions": [{"equation": "Hacac → acac* + H*, by O–H scission, opening one of the face's Si–O bonds", "r²SCAN+rVV10": {"top_eV": 0.27}, "notes_on_the_results": {"doubts": ["At 250 °C its product mostly falls back."]}}]}}, "inhibitor_layers": {"Cu(111)": {"form": "a layer of C₅H₇O₂ from Hacac, held by O–Cu bonds (Hacac → C₅H₇O₂* + ½ H₂)", "molecules_in_the_cell": 4, "molecules_per_nm2": 2.7, "height_Å": 4.5, "bonds_to_the_face": {"O–Cu": {"for_each_molecule": 3.8, "mean_Å": 2.13}}, "share_of_the_face_hidden_from_above": 0.86, "widest_opening_from_above_Å": 1.4, "widest_opening_with_one_missing_Å": 4.9, "energy_of_adding_the_first_eV": {"r²SCAN+rVV10": -0.77, "rev-vdW-DF2": -0.24, "optB88-vdW": -0.4, "spread": "0.53 eV (69%)"}, "loss_by_H₂O": {"equation": "C₅H₇O₂* + H₂O → Hacac + OH*", "doubts": ["An estimate of a top's vibrations is raised by 0.13 eV at 500 K, which is the median excess of the calculated ones in like losses.", "Some of these results are doubtful; see the notes after them."], "top_eV": {"r²SCAN+rVV10": -0.08, "rev-vdW-DF2": -0.04, "optB88-vdW": -0.05, "spread": "0.04 eV"}, "reaction_energy_with_the_by_product_in_the_gas_eV": {"r²SCAN+rVV10": 0.63, "rev-vdW-DF2": 0.44, "optB88-vdW": 0.67, "spread": "0.23 eV (37%)"}, "vibrations": "calculated and estimated", "log10_rate_per_molecule_per_second": {"r²SCAN+rVV10": [-0.1, 1.2, 2.0], "rev-vdW-DF2": [1.9, 2.4, 2.6], "optB88-vdW": [-0.7, 0.8, 1.7], "spread": [2.6, 1.6, 0.9]}, "notes_on_the_results": {"doubts": ["A constrained structure stands in for its transition state, so its rate is rough.", "This is of H₂O's binding. The face has rearranged under the bound molecule, in that 2 of its Cu–O bonds parted. The binding includes that, and no barrier to it was searched for."]}}}, "SiO₂": {"doubts": ["Some of these results are doubtful; see the notes after them."], "molecules_in_the_cell": 1, "molecules_per_nm2": 0.7, "height_Å": 4.3, "bonds_to_the_face": {"O–Si": {"for_each_molecule": 2.0, "mean_Å": 1.82}}, "hydrogen_bonds": {"the face's O–H to its O": {"for_each_molecule": 1.0, "mean_Å": 1.97}}, "share_of_the_face_hidden_from_above": 0.24, "widest_opening_from_above_Å": 8.0, "face's_protons_left_in_the_cell": {"O–H": 7}, "energy_of_adding_the_first_eV": {"r²SCAN+rVV10": -1.19, "rev-vdW-DF2": -1.0, "optB88-vdW": -1.19, "HSE06-D3(BJ)": -1.16, "ωB97M-V": -1.25, "spread": "0.25 eV (21%)"}, "notes_on_the_results": {"doubts": ["By r²SCAN+rVV10 this form wouldn't be taken up in 100 s at 100 Pa and then stay for a second, between 100 and 300 °C, so the layer may not form.", "The layer that we call full hides 24% of the face, not counting the face's own groups, and has an opening 8.0 Å wide. One more molecule can be added, and only our criterion on its energy stops the layer there."]}}}, "precursor_on_a_full_layer": {"Cu(111)": {"cell": "1.48 nm², with 164 atoms in the slab and its layer, 2×2 k-points and a cutoff of 540 eV", "doubts": ["Some of these results are doubtful; see the notes after them."], "not_searched": ["No further reaction was searched, since in the learned potential the precursor reacts freely with the face itself."], "whole_molecule": {"held_by": "bonding of its Hf to an inhibitor's O, bonding of its Cl to the face's Cu and bonding of its Hf to the face's Cu", "shortest_distances_Å": {"its Cl to the face's Cu": 2.37, "its Hf to an inhibitor's O": 2.07}, "height_of_its_Hf_above_the_undisturbed_layer's_highest_heavy_atom_Å": -0.9, "bader_charge_of_the_bound_molecule_e": -0.14, "binding_energy_eV": {"r²SCAN+rVV10": -2.15, "rev-vdW-DF2": -1.73, "optB88-vdW": -1.86, "spread": "0.42 eV (20%)"}, "vibrations": "estimated", "desorption": {"log10_prefactor_per_second_at_250_C": 16.8, "log10_rate_constant_per_second": {"r²SCAN+rVV10": [-8.1, -3.3, -0.1], "rev-vdW-DF2": [-3.1, 0.7, 3.3], "optB88-vdW": [-4.5, -0.4, 2.3], "spread": [5.0, 4.0, 3.4]}}}, "fastest_reaction_by_r²SCAN+rVV10_at_250_C": {"equation": "HfCl₄ → HfCl₃* + Cl*", "doubts": ["Some of these results are doubtful; see the notes after them."], "sort": "scission of its Hf–Cl bond", "lengths_at_its_top_Å": {"Hf–Cl, parting": 3.21}, "barrier_eV": {"r²SCAN+rVV10": 0.17, "rev-vdW-DF2": 0.21, "optB88-vdW": 0.23, "spread": "0.06 eV (35%)"}, "top_eV": {"r²SCAN+rVV10": -1.98, "rev-vdW-DF2": -1.52, "optB88-vdW": -1.63, "spread": "0.46 eV (23%)"}, "vibrations": "from the clean face and estimated", "log10_prefactor_per_second_at_250_C": 13.1, "notes_on_the_results": {"doubts": ["The search moved inhibitors by up to 4.4 Å across the face, and the energies include that. No barrier to those moves was calculated, so the layer may block more than this shows."]}}, "log10_rate_of_the_fastest_reaction_per_site_per_second": {"r²SCAN+rVV10": [4.2, 4.1, 4.1], "rev-vdW-DF2": [4.2, 4.1, 4.0], "optB88-vdW": [4.2, 4.1, 4.0], "spread": [0.0, 0.0, 0.1]}, "notes_on_the_results": {"doubts": ["The search moved inhibitors by up to 4.3 Å across the face, and the energies include that. No barrier to those moves was calculated, so the layer may block more than this shows."]}}, "SiO₂": "It wasn't calculated, since this layer isn't shown to stay at any of these temperatures, by any of the methods."}, "precursor_on_a_layer_with_one_molecule_missing": {"Cu(111)": {"cell": "1.48 nm², with 150 atoms in the slab and its layer, 2×2 k-points and a cutoff of 540 eV", "doubts": ["Some of these results are doubtful; see the notes after them."], "not_searched": ["No further reaction was searched, since in the learned potential the precursor reacts freely with the face itself."], "whole_molecule": {"held_by": "bonding of its Hf to an inhibitor's O, bonding of its Cl to the face's Cu and bonding of its Hf to the face's Cu", "shortest_distances_Å": {"its Cl to the face's Cu": 2.37, "its Hf to an inhibitor's O": 2.08}, "height_of_its_Hf_above_the_undisturbed_layer's_highest_heavy_atom_Å": -0.8, "bader_charge_of_the_bound_molecule_e": -0.12, "binding_energy_eV": {"r²SCAN+rVV10": -2.3, "rev-vdW-DF2": -1.89, "optB88-vdW": -2.0, "spread": "0.41 eV (18%)"}, "vibrations": "estimated", "desorption": {"log10_prefactor_per_second_at_250_C": 16.8, "log10_rate_constant_per_second": {"r²SCAN+rVV10": [-9.8, -4.7, -1.3], "rev-vdW-DF2": [-5.0, -0.8, 2.0], "optB88-vdW": [-6.2, -1.8, 1.2], "spread": [4.8, 3.9, 3.3]}}}, "fastest_reaction_by_r²SCAN+rVV10_at_250_C": {"equation": "HfCl₄ → HfCl₃* + Cl*", "doubts": ["Some of these results are doubtful; see the notes after them."], "sort": "scission of its Hf–Cl bond", "lengths_at_its_top_Å": {"Hf–Cl, parting": 3.02}, "barrier_eV": {"r²SCAN+rVV10": 0.96, "rev-vdW-DF2": 1.06, "optB88-vdW": 1.0, "spread": "0.10 eV (10%)"}, "top_eV": {"r²SCAN+rVV10": -1.34, "rev-vdW-DF2": -0.83, "optB88-vdW": -1.0, "spread": "0.51 eV (38%)"}, "reaction_energy_eV": {"r²SCAN+rVV10": -1.47, "rev-vdW-DF2": -0.92, "optB88-vdW": -1.07, "spread": "0.55 eV (37%)"}, "vibrations": "from the clean face and estimated", "log10_prefactor_per_second_at_250_C": 13.1, "notes_on_the_results": {"doubts": ["By r²SCAN+rVV10 at 250 °C its product mostly falls back, so its rate rests on the assumed further step, and would be higher if that is quicker, as when its parts move apart on the metal or one of them desorbs."]}}, "log10_rate_of_the_fastest_reaction_per_site_per_second": {"r²SCAN+rVV10": [-9.5, -7.5, -6.2], "rev-vdW-DF2": [-11.2, -8.9, -7.4], "optB88-vdW": [-10.8, -8.5, -7.0], "spread": [1.7, 1.4, 1.2]}, "notes_on_the_results": {"doubts": ["The search moved inhibitors by up to 4.4 Å across the face, and the energies include that. No barrier to those moves was calculated, so the layer may block more than this shows."]}}, "SiO₂": "It wasn't calculated, since this layer isn't shown to stay at any of these temperatures, by any of the methods."}, "comparison": {"about": "These are calculated steps on ideal slabs, and no forecast of whether or where a film grows, even where the methods agree. A rule that we built on such steps called 22 of 50 published cases of selective deposition rightly (44%), where always saying “no selectivity” gets 25. What follows comes from the same states as the rates above. The precursor's uptake is how often an empty site gains it for at least a second. Where the bound molecule stays that long, every collision is assumed to count, less any that a calculated saddle before that state turns back. Otherwise it's the collisions times the chance of its likeliest reaction that leaves its central atom there. It has a range where a product can fall back or carry that atom off, or where the whole molecule, if it ignored its neighbours, would fill most sites but leaves within a second, as the further step that uses that state up takes a second or no time. Where r²SCAN+rVV10 has a by-product leave within that second, its calculated exit is the further step, and gives no range. By our own criterion the inhibitor stays where a lone molecule takes the layer's form within 100 s at 100 Pa, and then can't return to the gas within a second. A form that loses an H to a metal, or an acidic one to a bare metallic nitride's N or a metal's adsorbed O (whose hop to the metal is assumed), stays instead unless it's over 0.2 eV uphill in free energy, with that H adsorbed or gone as H₂ at 0.1 Pa, and always where we lack the H's energy. The layer is then taken to be complete, unless heat removes one of its molecules, or takes one over the top of a scission on a metal (other than a β hydrogen's), within a second, which may only thin it, and the precursor then has no rate. Nor has it where a form that wouldn't last crosses such a top, or loses one of two fragments other than H, sooner than it returns to the gas. Otherwise, where no form stays the surface is taken to be clean, though a few molecules may still break there, and where only another form does, whose layer wasn't calculated, the precursor has no rate. A layer is full by our own cut-off on what a further molecule gains, and a missing molecule's site is as it was before the inhibitor came. Further bonds, cross-links and reactions of a molecule's leftover ligands are left out, and only a few sorts of loss were searched. A form that has given off a by-product is assumed not to return, though on a hydroxylated oxide it might, by taking a neighbouring OH's proton.", "the_inhibitor's_fate": {"Cu(111)": {"note": "These leave out its decomposition, which has no calculated rate.", "r²SCAN+rVV10": ["stays unless it decomposes", "stays unless it decomposes", "stays unless it decomposes"], "rev-vdW-DF2": ["doesn't stay", "doesn't stay", "doesn't stay"], "optB88-vdW": ["reacts too slowly to stay", "stays only if its by-product can't return", "doesn't stay"]}, "SiO₂": {"r²SCAN+rVV10": ["reacts too slowly to stay", "doesn't stay", "doesn't stay"], "rev-vdW-DF2": ["reacts too slowly to stay", "doesn't stay", "doesn't stay"], "optB88-vdW": ["reacts too slowly to stay", "doesn't stay", "doesn't stay"], "HSE06-D3(BJ)": ["reacts too slowly to stay", "doesn't stay", "doesn't stay"], "ωB97M-V": ["reacts too slowly to stay", "reacts too slowly to stay", "doesn't stay"]}}, "log10_of_the_precursor's_uptake_on_Cu(111)_over_that_on_SiO₂": {"without the inhibitor": {"r²SCAN+rVV10": ["-3.0 to 0.0", "-5.5 to 0.0", "-7.1 to 0.0"], "rev-vdW-DF2": ["-8.7 to 0.1", "-9.8 to 0.4", "-10.1 to 0.9"], "optB88-vdW": ["-8.1 to 0.0", "-9.6 to 0.0", "-10.5 to 0.0"], "spread": [5.7, 4.3, 3.4]}}, "at_250_C": {"the inhibitor": "By r²SCAN+rVV10, on Cu(111) the inhibitor stays unless it decomposes, and on SiO₂ it doesn't stay. On Cu(111) the layer's form lasts only if the H that it loses is carried off. On Cu(111) H₂O removes a better-held molecule of the layer in very roughly 10^-1 s (C₅H₇O₂* + H₂O → Hacac + OH*, +0.6 eV). What that leaves can differ from the calculated gap. On Cu(111) no rate is given for the layer's loss by heat. On SiO₂ the inhibitor would react in about 10^3.6 s, so a longer dose or a slightly lower barrier would leave some of it. By rev-vdW-DF2, on Cu(111) it doesn't stay.", "without the inhibitor": "By r²SCAN+rVV10, on Cu(111) the precursor is taken up by reacting (HfCl₄ → HfCl₃* + Cl*), at about 10^-1 s⁻¹, or at about 10^4 s⁻¹ if that product, which can fall back, is used up at once. On SiO₂ the precursor is taken up by reacting (O–H* + HfCl₄ → O–HfCl₃* + HCl), at about 10^4 s⁻¹. Its calculated uptake is left undecided between the two by all 3 methods."}}, "run_times": {"about": "Measured hours of all the calculations that this pair draws on, most of which other records share. A card is a GPU.", "programs": ["dft", "dft", "PET-MAD-S 1.6.0", "simple-dftd3 1.7"], "r²SCAN+rVV10": {"core_hours": 998.83}, "rev-vdW-DF2": {"core_hours": 112.84}, "optB88-vdW": {"core_hours": 102.31}, "HSE06-D3(BJ)": {"core_hours": 0.23, "card_hours": 0.08}, "ωB97M-V": {"core_hours": 0.59, "card_hours": 0.17}, "searches, and other runs": {"core_hours": 472.74, "card_hours": 0.23}}}